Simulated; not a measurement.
{"formula": "Ti2Ir3Zn", "space_group": "P4/mmm", "property": "Bader charges", "method": {"name": "r²SCAN, with Bader's analysis of the density", "program": "our DFT code", "known_error": "In our tests on over 100 crystals, our DFT code's and VASP's mean charges of an element differed by 0.01 e in the median, and by about 0.3 e at most, in perchlorates, where our DFT code's match a calculation with all the electrons."}, "notes": ["Sites are numbered by element in the order of the structure's list, and are given only where an element's atoms differ by 0.05 e or more.", "A Bader charge is not an oxidation state: in a salt it's usually smaller, and in an alloy it also counts how the atoms share the space.", "Our own script averages the atoms' charges, and gives any maximum of the density on a bond between two like atoms of a non-metal or metalloid to those atoms.", "Electrons between the atoms, as in an electride, count as an atom's unless the density has a maximum there.", "The values leave out spin–orbit coupling."], "caution": "The crystal's structure or ground state is in some doubt; see the notes after the results.", "structure": {"cell": {"a": 2.974, "c": 9.824}, "sites": [["Ti", "2g", 0, 0, 0.1758], ["Ir", "1c", 0.5, 0.5, 0], ["Ir", "2h", 0.5, 0.5, 0.3336], ["Zn", "1b", 0, 0, 0.5]], "relaxed_in": "r²SCAN", "starting_structure": "a calculated one from the Alexandria database"}, "values": {"mean_charges_e": {"Ti": 1.59, "Ir": -1.24, "Zn": 0.55}, "charges_of_unlike_sites_e": {"Ir1": -1.45, "Ir2": -1.14}, "mean_basin_volumes_Å3": {"Ti": 8.6, "Ir": 19.8, "Zn": 10.3}}, "ground_state": {"method": "r²SCAN", "program": "our DFT code", "energy_above_hull_meV_per_atom": 68, "magnetic_order": "none"}, "notes_on_the_results": {"notes": ["The remaining notes are on the crystal's structure and ground state.", "Started from a learned potential's guess instead, DFT relaxes the crystal into another form, with space group P4/mmm and 14.48 Å³ per atom, which is 10 meV per atom lower, and which the energy above the hull doesn't count."]}, "run_times": {"this_property": ["Our DFT code, r²SCAN single point with Bader charges (6 atoms, 1,014 k-points): 16 s on 4 vCPUs (AMD EPYC)."]}}